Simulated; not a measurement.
{"what": "The passage of one V atom through monolayer 1H-WSe₂ with two neighbouring empty Se columns.", "series": ["Metals through monolayer 1H-WSe₂ with two neighbouring empty Se columns (the metal changes)", "V through openings in monolayer 1H-WSe₂ (the opening changes)"], "method": "Plane-wave PAW DFT in our DFT code, with a smooth cutoff about 450 eV, Gaussian smearing of 0.01 eV, a dipole correction and a search for lower electronic states at each minimum and top. Structures, and every value that names no other method, are from r²SCAN+rVV10 on Γ alone, at its own lattice constant. The values of HSE06+rVV10, rev-vdW-DF2, RPBE are single points at those structures, and not their own minima or saddles. HSE06's rVV10 has our DFT code's own fitted damping. RPBE has no dispersion. Each value under energies includes the change that r²SCAN+rVV10 gave on a Γ-centred 3×3 k-mesh. The periodic cell is neutral, with one guest, and the sheet free-standing, with no substrate, metal film or field. Energies are static, with no zero-point or thermal terms, and with collinear spin and no spin–orbit coupling.", "search": "The learned potential PET-MAD-S 1.6 proposed the structures: it dropped the atom on up to ten spots of each face (or of one, where they're alike) and put it at 16 random places in the sheet, all within 3.1 Å of the defect's middle, and relaxed 14 ways through, of which 2 had their minima relaxed in DFT. The minima and tops given here were then relaxed in r²SCAN+rVV10, with every atom free and the cell fixed, the tops by a climbing elastic band. The atom was also dropped into the widest channel, and straight over the potential's best landing, in r²SCAN+rVV10 itself. The path is the lowest over all those hops, which may be joined through copies by symmetry. Hops that looked far lower than the highest weren't climbed. No path was tried on which the atom stays behind in place of one of the sheet's, so a lower route may exist.", "lab_check": "The barriers are unchecked, as we found no measured one for a metal's passage through a known opening. Against related measurements, mostly on supported sheets or bulk crystals, r²SCAN+rVV10 missed two of our marks. Taking a top under the free atom's energy plus 0.3 eV as passable, it gave 4 of 5 reported outcomes (3 of them inferred with DFT's help), but not the only one that was blocked, Au at bilayer silica. For K on graphene it gave a binding 46% (0.46 eV) stronger, and a height just over 7% lower, than those on graphite, against marks of 25% and 7%. It met our marks on 6 bond lengths in graphene's holes (1.2% off on average; 4 are EXAFS fits of N-doped carbon powders) and on adatoms' sites and magnetism (5 of 6 right, but not Co's site).", "known_errors": "The search can miss a lower path or minimum. A second one, with other random starts and twice the effort, moved 5 of 58 random cases' barriers by over 0.1 eV: one down by 0.4 eV (53%), and four up by 8 to 14%. Another learned potential led DFT to a barrier over 0.1 eV lower in 2 of 27 (by 4 to 5%), and to such a deeper minimum in 1 of 28 (by 7% of its binding). Cells about twice as large moved 10 barriers by 0.05 eV on average (1.5% of their mean, but 45% of the smallest), and their binding energies by up to 7%, though the cases that depend most on the k-mesh weren't among them. In 4 cases VASP, on the same structures, differed by up to 0.02 eV in the barrier (at most 8%) and up to 0.13 eV in the binding energy (29% of that one).", "definitions": "A minimum counts if the guest has pulled none of the sheet's atoms from its place and lies within 3.9 Å of the defect's axis, or else only where no other was found. A landing is the lowest such one that an atom dropped from that side relaxed into, which can lie within the sheet, or at which the proposed paths stopped at over 2.2 Å from the middle on that side, if the way from there has the same top. A barrier is the path's top over that landing, so it leaves out the energy to get away again afterwards. The binding energy is the free atom's and the empty sheet's, less that of the deepest minimum that counts, which needn't lie on the path. A height is over the sheet's middle plane, as that lies about the atom. The solid metal is bcc V.", "empty_sheet": {"cell": "W27Se50", "unstrained_lattice_constant_A": 3.299, "faces_are_alike": true, "widest_straight_channel_radius_to_the_nuclei_A": 1.65, "cell_moment_muB": {"r²SCAN+rVV10": 0.0, "HSE06+rVV10": 0.0, "rev-vdW-DF2": 0.0, "RPBE": 0.0}, "highest_filled_and_lowest_empty_level_from_the_upper_vacuum_eV": {"r²SCAN+rVV10": [-5.37, -4.51], "HSE06+rVV10": [-5.61, -4.37]}, "about": "This is the lowest form that was found from starts near the plain cut. One whose atoms have hopped to other sites could be lower.", "largest_move_as_the_opening_relaxed_A": 0.38}, "free_atom_moment_muB": {"r²SCAN+rVV10": 5.0, "HSE06+rVV10": 5.0, "rev-vdW-DF2": 5.0, "RPBE": 5.0}, "outcome": "In r²SCAN+rVV10 the opening holds the atom 2.7 eV more tightly than the perfect sheet does, so getting away costs more than passing.", "energies": {"barrier_from_above_eV": {"r²SCAN+rVV10": 1.08, "HSE06+rVV10": 1.19, "rev-vdW-DF2": 1.02, "RPBE": 1.14}, "binding_energy_eV": {"r²SCAN+rVV10": 4.28, "HSE06+rVV10": 3.89, "rev-vdW-DF2": 4.71, "RPBE": 3.86}, "top_over_the_free_atom_eV": {"r²SCAN+rVV10": -3.21, "HSE06+rVV10": -2.7, "rev-vdW-DF2": -3.69, "RPBE": -2.72}, "deepest_minimum_over_the_solid_metal_eV": {"r²SCAN+rVV10": 0.63}, "top_over_the_solid_metal_eV": {"r²SCAN+rVV10": 1.71}, "deepest_minimum_over_an_adatom_on_the_perfect_sheet_eV": {"r²SCAN+rVV10": -2.74, "HSE06+rVV10": -2.67, "rev-vdW-DF2": -2.95, "RPBE": -2.7}, "top_over_an_adatom_on_the_perfect_sheet_eV": {"r²SCAN+rVV10": -1.66, "HSE06+rVV10": -1.48, "rev-vdW-DF2": -1.93, "RPBE": -1.57}}, "agreement": {"barrier_from_above": "The 4 functionals span 0.17 eV (16% of r²SCAN+rVV10's value), and agree on the sign.", "binding_energy": "The 4 functionals span 0.85 eV (20% of r²SCAN+rVV10's value), and agree on the sign.", "top_over_the_free_atom": "The 4 functionals span 0.99 eV (31% of r²SCAN+rVV10's value), and agree on the sign."}, "rates": {"about": "log₁₀ of the passages a second of an atom at the upper landing, by Arrhenius's law with an assumed, and not calculated, attempt frequency of 10¹³ per second. It leaves out getting away on the far side, and the atom's leaving by easier ways.", "at_100_C": {"r²SCAN+rVV10": -1.6, "HSE06+rVV10": -3.1, "rev-vdW-DF2": -0.8, "RPBE": -2.4, "spread_in_decades": 2.3}, "at_400_C": {"r²SCAN+rVV10": 4.9, "HSE06+rVV10": 4.1, "rev-vdW-DF2": 5.4, "RPBE": 4.5, "spread_in_decades": 1.3}}, "landing_from_above": {"height_A": 1.53, "nearest_neighbours_A": {"W": [2.45, 2.47, 2.51], "Se": [2.56, 2.92]}, "guest_hirshfeld_moment_muB": 0.6, "guest_bader_charge_e": 0.75, "largest_move_of_a_sheet_atom_A": 0.42, "cell_moment_muB": {"r²SCAN+rVV10": 1.0, "HSE06+rVV10": 1.0, "rev-vdW-DF2": 1.0, "RPBE": 1.0}, "highest_filled_and_lowest_empty_level_from_the_upper_vacuum_eV": {"r²SCAN+rVV10": [-4.88, -4.32], "HSE06+rVV10": [-5.27, -4.2]}}, "top_of_the_path": {"height_A": 0.8, "nearest_neighbours_A": {"W": [2.29, 2.38, 2.57, 2.88], "Se": [2.63, 2.71]}, "guest_hirshfeld_moment_muB": 0.41, "guest_bader_charge_e": 0.67, "sheet_bonds_opened": ["W–W from 2.80 to 3.46 Å"], "largest_move_of_a_sheet_atom_A": 0.89, "cell_moment_muB": {"r²SCAN+rVV10": 1.0, "HSE06+rVV10": 1.0, "rev-vdW-DF2": 1.0, "RPBE": 1.0}, "highest_filled_and_lowest_empty_level_from_the_upper_vacuum_eV": {"r²SCAN+rVV10": [-5.25, -4.79], "HSE06+rVV10": [-5.48, -4.62]}, "energy_of_bending_the_sheet_alone_eV": 2.05}, "path": {"about": "From above to below, in r²SCAN+rVV10, without the finer mesh. Energies count from the landing from above, and the images' include the smearing's entropy.", "steps": [{"minimum_eV": 0.0, "height_A": 1.53, "nearest_neighbours_A": {"W": [2.45, 2.47, 2.51], "Se": [2.56, 2.92]}}, {"hop": "climbed", "top_eV": 1.06, "images_height_A": [1.53, 1.31, 0.8, 0.28, 0.01, -0.13, -0.67, -1.19, -1.52], "images_eV": [0.0, 0.29, 1.06, 0.66, 0.55, 0.58, 0.99, 0.53, 0.0], "images_cell_moment_muB": [1.0, 1.0, 1.0, 1.0, 1.0, 1.0, 1.0, 1.0, 1.0], "its_dips_relaxed": [{"minimum_eV": 0.55, "height_A": 0.03, "nearest_neighbours_A": {"W": [2.32, 2.36, 2.59, 2.79], "Se": [2.6, 2.66, 2.67, 2.71]}}]}, {"minimum_eV": 0.0, "height_A": -1.53, "nearest_neighbours_A": {"W": [2.45, 2.47, 2.51], "Se": [2.56, 2.92]}}], "crosses_this_far_from_the_axis_A": 1.9}, "structures": {"about": "Cartesian positions in Å, from r²SCAN+rVV10, of the guest and of 24 of the sheet's atoms about its way.", "cell": [[14.846, 8.572, 0.0], [-14.846, 8.572, 0.0], [0.0, 0.0, 17.0]], "empty": ["W 4.07 -3.30 0.00", "W 2.13 -0.62 0.00", "Se 3.93 -1.40 1.64", "Se 3.93 -1.40 -1.64", "Se -3.95 1.44 1.66", "Se -3.95 1.44 -1.66", "W -0.66 -0.38 0.00", "W -2.23 2.23 0.00", "W 0.53 2.15 0.00", "Se 2.18 1.26 1.67", "Se 2.18 1.26 -1.67", "Se 0.76 4.10 1.64", "Se 0.76 4.10 -1.64", "W 3.99 2.30 0.00", "W -2.34 -3.18 0.00", "Se -0.73 -4.14 1.66", "Se -0.73 -4.14 -1.66", "W 0.82 -3.04 0.00", "Se 2.39 -4.18 1.64", "Se 2.39 -4.18 -1.64", "Se -4.03 -4.21 1.64", "W -3.93 -0.43 0.00", "Se -2.17 -1.25 1.72", "Se -2.17 -1.25 -1.72"], "landing_from_above": ["V 0.33 -1.44 1.52", "W 4.11 -3.35 -0.01", "W 2.22 -0.68 0.05", "Se 3.99 -1.45 1.67", "Se 3.98 -1.45 -1.66", "Se -3.99 1.47 1.64", "Se -4.00 1.47 -1.68", "W -0.82 -0.01 -0.13", "W -2.29 2.32 -0.02", "W 0.51 2.28 0.01", "Se 2.15 1.26 1.70", "Se 2.14 1.25 -1.62", "Se 0.75 4.17 1.69", "Se 0.76 4.16 -1.65", "W 3.96 2.29 0.02", "W -2.34 -3.20 0.01", "Se -0.73 -4.15 1.70", "Se -0.73 -4.18 -1.66", "W 0.94 -3.26 0.00", "Se 2.48 -4.29 1.67", "Se 2.52 -4.28 -1.72", "Se -4.04 -4.20 1.65", "W -3.98 -0.41 -0.04", "Se -2.21 -1.19 1.66", "Se -2.25 -1.28 -1.73"], "top_of_the_path": ["V 0.00 -1.71 0.88", "W 4.10 -3.38 -0.04", "W 2.21 -0.72 0.02", "Se 3.95 -1.47 1.64", "Se 3.94 -1.46 -1.68", "Se -4.08 1.51 1.67", "Se -4.03 1.46 -1.66", "W -1.08 0.34 0.31", "W -2.41 2.43 0.01", "W 0.56 2.34 0.02", "Se 2.19 1.26 1.64", "Se 2.17 1.26 -1.61", "Se 0.77 4.20 1.67", "Se 0.75 4.20 -1.68", "W 3.98 2.30 -0.01", "W -2.33 -3.21 0.09", "Se -0.67 -4.19 1.73", "Se -0.76 -4.22 -1.66", "W 1.06 -3.52 -0.05", "Se 2.57 -4.40 1.68", "Se 2.58 -4.38 -1.81", "Se -4.04 -4.22 1.69", "W -4.03 -0.42 0.05", "Se -2.36 -1.18 1.91", "Se -2.07 -1.15 -1.46"]}, "run_times": ["relaxation with r²SCAN+rVV10 in our DFT code (3 atoms): 8 s on 8 vCPUs (AMD EPYC).", "starting structures, relaxed by the learned potential PET-MAD-S 1.6 (77 atoms): 65 s on 4 vCPUs (AMD EPYC).", "r²SCAN+rVV10 relaxations in our DFT code, with searches for lower electronic states, 29 runs (77 to 78 atoms): 145 to 5,157 s each on 16 vCPUs (AMD EPYC, AMD EPYC 9755, Intel Xeon).", "a search for resting places and paths, by the learned potential PET-MAD-S 1.6 (78 atoms): 1,356 s on 8 vCPUs (AMD EPYC).", "r²SCAN+rVV10 climbing elastic band in our DFT code, with a search for lower electronic states at its top, 3 runs (78 atoms): 1,418 to 3,109 s each on 16 vCPUs (AMD EPYC).", "single points in our DFT code, with searches for lower electronic states, by r²SCAN+rVV10, rev-vdW-DF2, RPBE, 4 runs (1 to 78 atoms): 73 to 1,280 s each on 16 vCPUs (AMD EPYC, AMD EPYC 9755).", "HSE06+rVV10 single point in our DFT code, started from r²SCAN+rVV10's, with searches for lower electronic states, 2 runs (78 atoms): 47 to 63 s each on one H100.", "single points in our DFT code, with searches for lower electronic states, by r²SCAN+rVV10 (77 atoms): 727 s on 16 vCPUs (AMD EPYC 9755).", "HSE06+rVV10 single point in our DFT code, started from r²SCAN+rVV10's, with searches for lower electronic states, 2 runs (1 to 77 atoms): 24 to 48 s each on one H200.", "r²SCAN+rVV10 relaxation of the solid metal in our DFT code (1 atoms): 11 s on 8 vCPUs (AMD EPYC)."]}